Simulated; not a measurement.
{"formula": "MgZr3N", "space_group": "Pm-3m", "property": "orbital make-up of the electronic states", "method": {"name": "r²SCAN, with Löwdin's projections of the states", "program": "our DFT code", "known_error": "In our tests on 61 crystals, our DFT code and VASP agreed within 0.05 eV on a centre and 1 point on a share nine times in ten, but another choice of orbitals often changes a share by 10 to 60% of itself, and typically moves a centre by 0.1 eV, or by 0.3 for an early metal's d and 0.7 for a metal's p."}, "notes": ["Our DFT code projects the states on free atoms' orbitals, made orthogonal by Löwdin's method, and our own script averages over energy, so counts and shares are approximate.", "A shell's centre is the mean energy of the middle 80% of its filled states, over all its element's atoms, and its marks are the means around their 10% and 90% points. Its count includes its share of the bonds, so a formally empty shell has one too.", "What a shell has below the lowest energy that is counted, as in the 2s bands of N, O and F, is left out, so its count can be short.", "Energies are from the Fermi level, and states are counted down to −12 eV. A shell may have gaps between its marks, so its centre is a mean and needn't be a level. Weight in a distant band can pull a mark far out, and the centre too.", "Densities of states are of both spins, and are converged to about 5%, except beside narrow peaks and in dips. Those at the Fermi level are averaged over about 0.1 eV, so beside a steep edge they take in its tail.", "The rest of the states lies in shells that aren't named, such as most elements' outer s, or in no orbital, as between the atoms. Most metals' empty p shells aren't projected on, so their neighbours' counts and shares take in part of that weight."], "structure": {"cell": {"a": 4.518}, "sites": [["Mg", "1a", 0, 0, 0], ["Zr", "3c", 0, 0.5, 0.5], ["N", "1b", 0.5, 0.5, 0.5]], "relaxed_in": "r²SCAN", "starting_structure": "a calculated one, made by putting other elements into a structure from the Materials Project or the Crystallography Open Database and relaxing it with the learned potential PET-OMat"}, "values": {"filled_shells": {"Zr 4d": {"electrons_per_atom": 3.1, "centre_eV": -1.92, "lower_mark_eV": -5.1, "upper_mark_eV": -0.4}, "N 2p": {"electrons_per_atom": 4.1, "centre_eV": -5.01, "lower_mark_eV": -6.2, "upper_mark_eV": -3.6}}, "states_at_the_fermi_level_per_eV_per_atom": 0.46, "mean_states_per_eV_per_atom_in_ranges_from_the_fermi_level": {"−1.5 to 0 eV": 0.67, "−0.3 to 0 eV": 0.44, "0 to 0.3 eV": 0.5, "0 to 1.5 eV": 0.8}, "shares_at_the_fermi_level_percent": {"Zr 4d": 89, "N 2p": 3, "the rest": 9}, "states_at_the_fermi_level_per_eV_per_atom_of_its_element": {"Zr 4d": 0.68, "N 2p": 0.058}}, "ground_state": {"method": "r²SCAN", "program": "our DFT code", "energy_above_hull_meV_per_atom": 34, "magnetic_order": "none"}, "notes_on_the_results": {"notes": ["Within 1.5 eV of the Fermi level the density of states, per eV and atom and averaged over about 0.1 eV, is highest (1.75) at +0.65 eV. It stays above half of that from +0.48 to +0.88 eV. Within 1.5 eV of the Fermi level it is lowest (0.43) at −0.20 eV."]}, "run_times": {"this_property": ["Our DFT code, r²SCAN single point with density of states (5 atoms, 8×8×8 k-mesh, 15×15×15 k-mesh for the density of states): 11 s on 4 vCPUs (AMD EPYC)."]}}